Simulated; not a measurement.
{"property": "adsorption energy", "adsorbate": "W(CO)6", "adsorbate_name": "hexacarbonyltungsten", "adsorbate_formula": "C6O6W", "surface": "bare Al(111)", "series": ["Adsorption of compounds of W on bare Al(111), changing the ligands", "Adsorption of W(CO)6 on the close-packed faces of bare metals, changing the metal"], "definition": "The energy of the slab with one adsorbate, less those of the relaxed clean slab and the free adsorbate, so that a negative one means binding. It has no zero-point, thermal or spin–orbit term.", "method": "Plane-wave PAW DFT, with a dipole correction and Gaussian smearing of 0.2 eV, extrapolated to none. r²SCAN+rVV10 relaxed the slabs at a cutoff of 570 eV with a shifted 2×2 mesh, and their energies are single points with a Γ-centred 3×3 mesh. rev-vdW-DF2 and vdW-DF2 each relaxed the lowest structure and its references again, with no search of its own (so a looser form may be lower in it) and with the slab scaled to its own lattice, at 510 eV (570 for vdW-DF2). The free adsorbate is in a box, at Γ with 0.01 eV of smearing, relaxed from a conformer that the learned potential OrbMol chose. The DFT code's cutoffs are the middle of a smooth edge, and its single points have its search for lower electronic states. The slab's runs have no spin, and that with the adsorbate was tested for a magnetic state.", "slab": "The slab was cut from the bulk crystal, with 4 atomic layers. The lowest 2 are held at the bulk's places. Its cell has 64 Al, and one adsorbate on one side, which is 0.91 per nm².", "search": "The learned potential PET-MAD with D3 and another learned potential proposed poses from 240 starts and 64 further moves. DFT took a few steps in 13 trials, and went on to relax 6. The search was for the whole molecule, and didn't look for its reactions, whose products may lie much lower. Starts were put in contact, so a barrier may lie between the gas and a structure here.", "known_errors": "Against 16 measured energies of NH₃ and small organic molecules on Cu, Ag, Au and Pt, r²SCAN+rVV10 failed our check. It missed them by 0.22 eV on average (31% of their mean), always binding too strongly, and changes between like cases by 0.22 eV (42%). The other methods' errors in the energies were 11% in rev-vdW-DF2, 34% in vdW-DF2 and 55% in RPBE (4 cases). None of those adsorbates had W. Against the RPA on its own structures, on Cu, Ru, Mo and TiN, r²SCAN+rVV10 bound molecules more strongly by 0.42 eV on average (44%, in 38 cases), and atoms and radicals by 0.45 eV (12%, in 17). rev-vdW-DF2 did so by 21% and 13%. In 70 random cases, two searches that were at least as thorough as this one differed by over 0.05 eV in five (by up to 1.2 eV, or about 50%), and in a sixth only one of them found a minimum with the molecule whole. So a lower structure is missed in a few per cent or more. In 25 cases, 1.3 to 2 times the area moved the energy by 0.02 eV on average (1%), and 0.19 at most. On ten metallic faces two more held layers moved CO's and O's energies by 0.06 eV on average (2%), and by 0.13 at most.", "adsorption_energy_eV": {"r²SCAN+rVV10": -0.37, "rev-vdW-DF2": -0.34, "vdW-DF2": -0.37}, "agreement": "The 3 functionals agree on the sign. They span 0.03 eV, or 8% of r²SCAN+rVV10's value.", "lower_product_from_another_start": {"about": "So in r²SCAN+rVV10 the whole adsorbate is at best metastable. The barrier to this wasn't calculated and may be high, and other products may lie lower.", "binding": "It is split into C6O5W (bonded to the surface's Al) and O (bonded to the surface's Al). Within the adsorbate 1 C–O bond opened. Within the slab 1 Al–Al bond opened.", "energy_from_the_same_zero_eV": {"r²SCAN+rVV10": -3.04, "rev-vdW-DF2": -3.0, "vdW-DF2": -3.02}}, "in_r²SCAN+rVV10": {"geometry": {"about": "A bond here is a distance within 0.4 Å of the sum of two covalent radii, or 0.3 Å with H.", "binding": "No atom of it is within bonding distance of the surface, and it has no ordinary hydrogen bond.", "pair_that_comes_nearest_to_a_bond_ang": {"adsorbate O to surface Al": 3.38}, "height_of_its_lowest_O_over_the_outermost_Al_ang": 3.35, "largest_move_in_the_slab_but_for_H_ang": {"Al": 0.03}, "shortest_distance_to_its_periodic_images_ang": 6.98}, "parts_of_the_energy_eV": {"straining_the_slab": 0.0, "straining_the_adsorbate": 0.01, "joining_the_two_in_those_shapes": -0.38}, "rVV10's_term_within_the_whole_eV": -0.29, "bader_charges_e": {"warning": "Some basins in these runs were ill defined or lay off the nuclei, so these charges are less sure than usual.", "net_on_the_adsorbate's_atoms": -0.08}, "dipole_of_the_free_adsorbate_debye": 0.0, "work_function_clean_and_covered_eV": [4.17, 4.06], "other_relaxed_structures": [{"binding": "1 of its O is bonded to 1 Al of the surface; 1 of its C is bonded to 2 Al of the surface.", "closest_bonds": ["adsorbate O (which had bonds to 1 C) to surface Al, 1.78 Å", "adsorbate C (which had bonds to 1 O and 1 W) to surface Al, 2.01 Å"], "energy_from_the_same_zero_eV": -0.28}], "structure": {"about": "In Å, from the slab's nearest atom, with z along the outward normal.", "cell_ang": [[11.281, 0.0, 0.0], [-5.641, 9.77, 0.0], [0.0, 0.0, 28.0]], "adsorbate": ["W 1.40 2.45 5.12", "C 2.27 1.02 6.31", "O 2.75 0.23 6.97", "C 2.20 3.91 6.31", "O 2.65 4.72 6.98", "C -0.27 2.41 6.30", "O -1.20 2.39 6.96", "C 3.11 2.48 3.98", "O 4.09 2.50 3.39", "C 0.59 0.95 3.97", "O 0.13 0.10 3.37", "C 0.53 3.90 3.97", "O 0.03 4.74 3.38"], "nearest_atoms_of_the_slab": ["Al 0.00 0.00 0.00", "Al 0.00 4.89 0.00", "Al 4.23 2.44 0.00", "Al 1.41 2.44 0.02", "Al 2.82 0.00 0.02", "Al -1.41 2.44 0.02", "Al 2.82 4.88 0.02", "Al 1.41 -2.44 0.02", "Al -2.82 4.89 0.03", "Al 5.64 4.88 0.02"]}}, "as_the_other_functionals_relaxed_it": {"rev-vdW-DF2": {"lattice_longer_by_percent": 1.3, "distance_from_its_O_to_Al_ang": 3.37}, "vdW-DF2": {"lattice_longer_by_percent": 2.6, "distance_from_its_O_to_Al_ang": 3.48}}, "orbital_levels_from_the_vacuum_eV": {"about": "An empty level within 1.2 eV of the vacuum is left out.", "r²SCAN+rVV10": {"free_adsorbate": {"highest_filled": -6.6, "lowest_empty": -2.74}}}, "runs_below": "They are those on the slab with its adsorbate, and any that ran out of memory. The references' had like inputs, and are left out with their warnings. The first steps were stopped after six on purpose, which the DFT code can call a failure.", "run_times": ["relaxations with a learned potential, and not DFT (77 atoms): 40 s on one shared H100.", "search for poses with the learned potential PET-MAD-S 1.6.0 and D3 (77 atoms): 1,317 s on 16 vCPUs (AMD EPYC).", "r²SCAN+rVV10 first steps from several poses in the DFT code, 4 runs (77 atoms): 211 to 482 s each on 8 vCPUs (Intel Xeon).", "r²SCAN+rVV10 relaxation, 6 runs (77 atoms): 47 to 538 s each on 8 vCPUs (AMD EPYC, Intel Xeon).", "r²SCAN+rVV10 single point, 4 runs (77 atoms): 141 to 940 s each on 8 vCPUs (AMD EPYC, Intel Xeon).", "rev-vdW-DF2 relaxation, 2 runs (77 atoms): 230 to 788 s each on 8 vCPUs (Intel Xeon).", "rev-vdW-DF2 single point, 2 runs (77 atoms): 74 to 133 s each on 8 vCPUs (Intel Xeon).", "vdW-DF2 relaxation, 2 runs (77 atoms): 408 to 614 s each on 8 vCPUs (Intel Xeon).", "vdW-DF2 single point, 2 runs (77 atoms): 57 to 124 s each on 8 vCPUs (AMD EPYC, Intel Xeon)."]}